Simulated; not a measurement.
{"formula": "C11H8FeN4O7", "space_group": "P-1", "property": "magnetic ordering temperature, exchange couplings and magnons", "method": {"name": "r²SCAN+rVV10 fit to collinear orders' energies, with a classical Monte Carlo", "program": "The DFT code and UppASD 6.0.2", "known_error": "On insulators in our tests, it came within a quarter of the measured ordering temperature for 8 of 17, and was mostly too high."}, "notes": ["These values belong to the calculated collinear order, which may well not be the real one, and another order would have others.", "The couplings are from the energies of collinear orders, with the relaxed crystal held. 17 runs were made, in cells of up to 124 atoms. The k-meshes have 30 to 72 points.", "The Curie–Weiss temperature is much rougher than an ordering temperature, and can have the wrong sign where couplings compete.", "With the same couplings, quantum spins S would have mean-field and Curie–Weiss temperatures (S + 1)/S times as large as these classical ones.", "For Cr, Mn, Fe and Ni, r²SCAN's couplings are about 1.2 to 2.2 times too strong (judging by Alaei et al., arXiv:2504.15764). Classical spins order too low, which partly hides that in the temperature.", "The remaining notes are on the crystal's structure and ground state.", "Without a U, the gap in r²SCAN+rVV10 of a compound with moments on an open d shell can be several times too narrow.", "r²SCAN+rVV10 can choose the wrong magnetic order, or give one to a crystal that really has none."], "caution": "Some of these results are doubtful; see the notes after them.", "values": {"curie_temperature_K": null}, "structure": {"cell": {"a": 6.767, "b": 10.901, "c": 10.954, "alpha": 108.14, "beta": 98.49, "gamma": 109.23}, "sites": [["Fe", "2i", 0.2138, 0.4133, 0.2178], ["C", "2i", 0.1005, 0.9697, 0.3489], ["C", "2i", 0.2107, 0.7847, 0.0291], ["C", "2i", 0.2112, 0.2064, 0.3665], ["C", "2i", 0.2265, 0.1137, 0.4282], ["C", "2i", 0.3545, 0.1629, 0.5585], ["C", "2i", 0.3806, 0.0746, 0.6313], ["C", "2i", 0.3872, 0.8782, 0.1411], ["C", "2i", 0.3995, 0.6926, 0.2292], ["C", "2i", 0.4639, 0.8334, 0.2372], ["C", "2i", 0.4584, 0.0194, 0.1529], ["C", "2i", 0.4853, 0.3062, 0.6453], ["O", "2i", 0.022, 0.4984, 0.3183], ["O", "2i", 0.2161, 0.6733, 0.5586], ["O", "2i", 0.2114, 0.4399, 0.8595], ["O", "2i", 0.2689, 0.5779, 0.1368], ["O", "2i", 0.289, 0.9454, 0.5873], ["O", "2i", 0.4162, 0.3511, 0.1129], ["O", "2i", 0.4907, 0.5825, 0.372], ["N", "2i", 0.0093, 0.1454, 0.723], ["N", "2i", 0.0606, 0.7125, 0.9371], ["N", "2i", 0.1931, 0.2789, 0.3115], ["N", "2i", 0.4977, 0.8688, 0.848], ["H", "2i", 0.0623, 0.4715, 0.7388], ["H", "2i", 0.094, 0.5749, 0.4115], ["H", "2i", 0.1547, 0.6367, 0.621], ["H", "2i", 0.1574, 0.3372, 0.8273], ["H", "2i", 0.2402, 0.7722, 0.5886], ["H", "2i", 0.1951, 0.4742, 0.9491], ["H", "2i", 0.4593, 0.2794, 0.1312], ["H", "2i", 0.4501, 0.5682, 0.874]], "relaxed_in": "r²SCAN+rVV10", "starting_structure": "a measured one from the Crystallography Open Database"}, "ground_state": {"method": "r²SCAN+rVV10", "program": "dft", "energy_above_hull_meV_per_atom": 290, "magnetic_order": "ferromagnetic", "kind_of_order_is_decided_in_this_method": false}, "notes_on_the_results": {"notes": ["The fit is too poor for any of the figures below to be given as a value. Such a misfit comes from couplings of more than two spins, from orbitals that are filled differently in different orders, or from longer couplings than could be fitted.", "They are fitted to E = −Σ J e·e over pairs of unit vectors, so a positive J favours parallel spins. There are 6 couplings, out to 8.0 Å, which take in those of longer bonds. Of the couplings, 5 are too small to tell from none, and taken as none. The fit misses the energies by 3.0 meV per spin, where those energies span 11 meV per spin. The spins are Fe 4.0 μB, by the orders' net moments. In this method it is a metal, whose couplings can reach much further than these cells show, so the fit is rougher than an insulator's.", "The chief couplings in meV, each with the first atom's number of such neighbours: Fe–Fe +5.93 (1 at 6.13 Å).", "All of one atom's couplings add up to: Fe +5.93 meV.", "In the model this order is stable against every small turn, so no spiral, canting or other order lies lower.", "In a classical Monte Carlo (UppASD) it is disordered even at a twenty-fifth of the 23 K of mean field, so no ordering temperature or magnons are given. Its couplings of over a twentieth of the strongest join the spins only into small groups. The Curie–Weiss temperature is +23 K.", "The remaining notes are on the crystal's structure and ground state.", "Its volume ends 5% smaller than in the measured structure from which it began. The calculation leaves out thermal and zero-point expansion.", "The magnetic order is undecided, since the lowest states are too close to rank with confidence."]}, "run_times": {"this_property": ["r²SCAN+rVV10 single point, 17 runs (spin-polarised): from 77 s (62 atoms, 72 k-points) to 2.4 min (124 atoms, 36 k-points) on 16 vCPUs (AMD EPYC), summing to 31 min.", "UppASD, classical Heisenberg Monte Carlo temperature scan with the model's ground state and spin waves (2 spins and 1 coupling per cell, supercells of some thousands of spins): 8 s on 16 vCPUs (AMD EPYC).", "Together these used 8.4 vCPU-hours."]}}